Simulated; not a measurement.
{"formula": "Mg3Pt2AuGa3", "space_group": "P-62m", "property": "orbital make-up of the electronic states", "method": {"name": "r²SCAN, with Löwdin's projections of the states", "program": "our DFT code", "known_error": "In our tests on 61 crystals, our DFT code and VASP agreed within 0.05 eV on a centre and 1 point on a share nine times in ten, but another choice of orbitals often changes a share by 10 to 60% of itself, and typically moves a centre by 0.1 eV, or by 0.3 for an early metal's d and 0.7 for a metal's p."}, "notes": ["Our DFT code projects the states on free atoms' orbitals, made orthogonal by Löwdin's method, and our own script averages over energy, so counts and shares are approximate.", "A shell's centre is the mean energy of the middle 80% of its filled states, over all its element's atoms, and its marks are the means around their 10% and 90% points. Its count includes its share of the bonds, so a formally empty shell has one too.", "Energies are from the Fermi level, and states are counted down to −12 eV, or −17 for Ga 4s and Ga 4p. A shell may have gaps between its marks, so its centre is a mean and needn't be a level. Weight in a distant band can pull a mark far out, and the centre too.", "Densities of states are of both spins, and are converged to about 5%, except beside narrow peaks and in dips. Those at the Fermi level are averaged over about 0.1 eV, so beside a steep edge they take in its tail.", "The rest of the states lies in shells that aren't named, such as most elements' outer s, or in no orbital, as between the atoms. Most metals' empty p shells aren't projected on, so their neighbours' counts and shares take in part of that weight.", "These states are calculated without spin–orbit coupling, which would split Au 5d and Pt 5d."], "values": {"filled_shells": {"Pt 5d": {"electrons_per_atom": 9.3, "centre_eV": -3.56, "lower_mark_eV": -4.9, "upper_mark_eV": -2.1}, "Au 5d": {"electrons_per_atom": 9.6, "centre_eV": -5.64, "lower_mark_eV": -6.8, "upper_mark_eV": -4.1}, "Ga 4s": {"electrons_per_atom": 1.5, "centre_eV": -6.56, "lower_mark_eV": -9.3, "upper_mark_eV": -1.5}, "Ga 4p": {"electrons_per_atom": 2.6, "centre_eV": -3.6, "lower_mark_eV": -7.2, "upper_mark_eV": -0.6}}, "states_at_the_fermi_level_per_eV_per_atom": 0.32, "mean_states_per_eV_per_atom_in_ranges_from_the_fermi_level": {"−1.5 to 0 eV": 0.36, "−0.3 to 0 eV": 0.28, "0 to 0.3 eV": 0.37, "0 to 1.5 eV": 0.31}, "shares_at_the_fermi_level_percent": {"Ga 4p": 49, "Pt 5d": 14, "Ga 4s": 9, "Au 5d": 3, "the rest": 26}, "states_at_the_fermi_level_per_eV_per_atom_of_its_element": {"Pt 5d": 0.21, "Au 5d": 0.077, "Ga 4s": 0.082, "Ga 4p": 0.47}}, "structure": {"cell": {"a": 7.215, "c": 3.375}, "sites": [["Mg", "3f", 0.3874, 0, 0], ["Pt", "2d", "1/3", "2/3", 0.5], ["Au", "1a", 0, 0, 0], ["Ga", "3g", 0.7102, 0, 0.5]], "relaxed_in": "r²SCAN", "starting_structure": "a calculated one from the Open Quantum Materials Database"}, "ground_state": {"method": "r²SCAN", "program": "our DFT code", "energy_above_hull_meV_per_atom": 52, "magnetic_order": "none"}, "notes_on_the_results": {"notes": ["Within 1.5 eV of the Fermi level the density of states, per eV and atom and averaged over about 0.1 eV, is highest (0.53) at −1.00 eV. Within 1.5 eV of the Fermi level it is lowest (0.27) at the upper end of that range."]}, "run_times": {"this_property": ["Our DFT code, r²SCAN single point with density of states (9 atoms, 396 k-points, 2,299-point k-mesh for the density of states): 21 s on 16 vCPUs (AMD EPYC)."]}}